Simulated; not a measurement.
{"formula": "RbPbGaTe3", "space_group": "Cmcm", "property": "electric field gradients and quadrupole couplings", "method": {"name": "r²SCAN+rVV10", "program": "dft", "known_error": "In our tests on 74 crystals, 83 quadrupole couplings of various elements lay typically 10% from the measured ones, and within 25% four times in five, though small ones can be far off."}, "notes": ["The gradients are for atoms at rest. Vzz is the tensor's principal value of largest size. A coupling is the size of eQVzz/h, for the isotope's tabulated quadrupole moment Q (Stone, IAEA, INDC(NDS)-0833, 2021). A site's number counts its element's sites in the structure's order.", "Spin–orbit coupling is left out, which can move the gradients at and beside Pb and Te. In our tests it moved some heavy elements' by next to nothing, and Bi's in Bi₂Se₃ by over half.", "We haven't compared a gradient at Pb with measurement, so the known error doesn't cover it.", "The remaining notes are on the crystal's structure and ground state.", "The ground state's two gaps alone don't show whether spin–orbit coupling has inverted the bands.", "Without spin–orbit coupling, the gap in r²SCAN+rVV10 of a compound of Pb, Bi or Po can be far wider than the real one, as it is in PbTe and Bi₂Te₃.", "With spin–orbit coupling a gap in r²SCAN+rVV10 is usually too narrow, unless the bands are inverted, so it needn't be nearer the real one than the gap without."], "values": {"sites": {"Rb": {"Vzz_1e21_V_per_m2": -0.26, "asymmetry": 0.51, "isotope": "87Rb", "quadrupole_coupling_size_MHz": 0.832, "highest_NQR_line_MHz": 0.434}, "Pb": {"Vzz_1e21_V_per_m2": 7.5, "asymmetry": 0.09}, "Ga": {"Vzz_1e21_V_per_m2": -6.63, "asymmetry": 0.45, "Vzz_axis": "along c", "isotope": "69Ga", "quadrupole_coupling_size_MHz": 27.4, "highest_NQR_line_MHz": 14.2}, "Te1": {"Vzz_1e21_V_per_m2": 20.4, "asymmetry": 0.06}, "Te2": {"Vzz_1e21_V_per_m2": 32.6, "asymmetry": 0.22}}}, "structure": {"cell": {"a": 4.455, "b": 15.937, "c": 12.18}, "sites": [["Rb", "4c", 0, 0.2612, 0.25], ["Pb", "4a", 0, 0, 0], ["Ga", "4c", 0, 0.5505, 0.25], ["Te", "4c", 0, 0.9452, 0.25], ["Te", "8f", 0, 0.3632, 0.5693]], "relaxed_in": "r²SCAN+rVV10", "starting_structure": "a calculated one from the Open Quantum Materials Database"}, "ground_state": {"method": "r²SCAN+rVV10", "program": "dft", "energy_above_hull_meV_per_atom": 33, "magnetic_order": "none"}, "notes_on_the_results": {"notes": ["By Löwdin's projections, Ga's p orbital along the axis of Vzz holds 0.66 electrons, and the two across it 0.61 each on average. These counts move charge from anions to cations, so they compare only between sites with like neighbours, and to about 0.03 electron. In our tests an imbalance of under 0.2 electron followed the gradient poorly."]}, "run_times": {"this_property": ["r²SCAN+rVV10 single point with electric field gradients (12 atoms, 96 k-points): 48 s on 4 vCPUs (Intel Xeon).", "r²SCAN+rVV10 single point (12 atoms, 96 k-points): 66 s on 4 vCPUs (Intel Xeon).", "Together these used 7.6 vCPU-minutes."]}}